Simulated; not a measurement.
{"formula": "LaAuSe2", "space_group": "Pbcm", "property": "refractive index and optical absorption", "method": {"name": "r²SCAN+rVV10 by independent particles, moved to HSE06's gap, without excitons, local fields, phonons or spin–orbit coupling", "program": "dft", "known_error": "In our tests on 54 crystals with direct gaps over 1.2 eV, it missed the refractive index measured below the gap by 3% on average, while Abbe numbers were about a quarter too high, and absorption near the edge was often only half the measured."}, "notes": ["If p, d or f levels of Au form a band edge, spin–orbit coupling mixes them, which can brighten a weak or forbidden transition, though not one that parity forbids, and can shrink the spread between polarisations. r²SCAN+rVV10 misplaces the f levels of La, so the transitions from or to them are unreliable.", "The onsets share the error of HSE06's gap. In our tests on 150 semiconductors to which it gave 1 to 4 eV, HSE06 missed the measured gap by 0.3 eV on average, and was up to about 1 eV too narrow in ionic ones.", "Coordinates of k are in the reciprocal axes of the conventional cell.", "The remaining notes are on the crystal's structure and ground state.", "The gap in r²SCAN+rVV10 is typically 20 to 30% too narrow, by our tests."], "caution": "Some of these results are doubtful; see the notes after them.", "values": {"refractive_index_at_long_wavelengths": 3.1, "electronic_permittivity": 9.62, "refractive_index_at_589_nm": 3.7, "refractive_index_at_589_nm_by_polarisation": {"along a": 3.43, "along b": 3.68, "along c": 3.98}, "birefringence_at_long_wavelengths": 0.242, "birefringence_at_589_nm": 0.555, "abbe_number": null, "onset_of_direct_absorption_at_1_per_μm_eV": 1.99, "onset_above_band_gap_eV": 0.16, "onset_of_direct_absorption_at_10_per_μm_eV": 2.54, "direct_absorption_at_589_nm_per_μm": 3.1, "efficiency_of_an_ideal_solar_cell_0.5_μm_thick_by_direct_absorption_percent": 20.6}, "structure": {"cell": {"a": 6.462, "b": 7.595, "c": 8.062}, "sites": [["La", "4d", 0.1686, 0.0393, 0.25], ["Au", "4c", 0.4946, 0.25, 0], ["Se", "4c", 0.9161, 0.25, 0], ["Se", "4d", 0.3746, 0.4167, 0.25]], "relaxed_in": "r²SCAN+rVV10", "starting_structure": "a calculated one from the Alexandria database"}, "ground_state": {"method": "r²SCAN+rVV10", "program": "dft", "energy_above_hull_meV_per_atom": 52, "magnetic_order": "none"}, "notes_on_the_results": {"notes": ["Every transition is moved up by 0.42 eV, which makes the least direct gap 1.97 eV, as in HSE06. The band gap in HSE06 is 1.83 eV, and without phonons nothing is absorbed between the two.", "The transition across r²SCAN+rVV10's least direct gap, at the zone-boundary point k = (0.5, 0, 0), is forbidden or nearly so: its Kane energy 2|p|²/m is under 0.01 eV. The first transition at that point whose mean Kane energy is 1 eV or more lies 0.93 eV higher.", "Some polarisation reaches 1 per μm at 1.97 eV, and at 2.42 eV all of them do, a spread of 0.45 eV. By axis, it is first reached at 2.42 eV along a, 2.01 eV along b and 1.97 eV along c.", "Up to 9 eV, the mean ε₂, smoothed by 0.1 eV, has peaks of 16 at 3.6 eV and 12 at 4.6 eV.", "Light of 589 nm lies above the direct gap, so the index there is the real part of a complex one, which we haven't tested and which can change fast with the wavelength. The mean index rises by 0.4674 from 656 to 486 nm, for an Abbe number of 5.8, which doesn't count, since the crystal absorbs at or near those wavelengths.", "Sunlight (AM1.5G) offers 18.9 mA/cm² above the band gap of 1.83 eV, of which a film 500 nm thick on a mirror, with no reflection at its front, absorbs 14.7 by direct transitions. With only the radiative loss of a perfect absorber with that gap, a film's efficiency would be 20.6%.", "Spin–orbit coupling, which is left out, narrows the band gap by 0.06 eV, but hardly changes the least direct one."]}, "run_times": {"this_property": ["HSE06 single point with band energies (16 atoms, 54 k-points, bands at 8 k-points): 35 s on 32 vCPUs (AMD EPYC).", "r²SCAN+rVV10 single point with independent-particle optics (16 atoms, 48 k-points, 24-point k-mesh for the optics, 245 bands, k·p interpolation between the k-points): 3.2 min on 4 vCPUs (AMD EPYC).", "r²SCAN+rVV10 single point with independent-particle optics (16 atoms, 48 k-points, 1 k-point for the optics, 76 empty bands): 56 s on 4 vCPUs (AMD EPYC).", "Together these used 35 vCPU-minutes."]}}